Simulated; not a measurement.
{"formula": "C12H14O4Zn", "space_group": "Cc", "property": "band gap under pressure", "method": {"name": "r²SCAN+rVV10, from cells of slightly less and more volume with the shape and atoms relaxed, at 0 K", "program": "dft", "known_error": "In our tests of r²SCAN on nine mostly stiff crystals without moments, the gap's dE/d ln V was on average 1.0 eV from the measured one and its dE/dP 7 meV per GPa, though a soft crystal's error per GPa can be many times that."}, "notes": ["Its molecules, chains or layers are only weakly bound to one another, so the modulus, and any slope per GPa, is rough.", "The remaining notes are on the crystal's structure and ground state.", "The gap in r²SCAN+rVV10 is typically 20 to 30% too narrow, by our tests."], "caution": "Some of these results are doubtful; see the notes after them.", "structure": {"cell": {"a": 7.807, "b": 19.938, "c": 6.662, "beta": 90.83}, "sites": [["Zn", "4a", 0.0046, 0.0373, -0.0145], ["H", "4a", -0.0027, 0.4089, 0.3784], ["H", "4a", 0.0252, 0.2289, 0.2114], ["H", "4a", 0.0628, 0.4462, 0.8331], ["H", "4a", 0.0695, 0.2385, 0.8435], ["H", "4a", 0.1283, 0.3366, 0.3834], ["H", "4a", 0.1414, 0.1673, 0.571], ["H", "4a", 0.213, 0.0931, 0.691], ["H", "4a", 0.249, 0.3424, 0.8436], ["H", "4a", 0.2783, 0.298, 0.0713], ["H", "4a", 0.2919, 0.2074, 0.2574], ["H", "4a", 0.3181, 0.1934, 0.8749], ["H", "4a", 0.3287, 0.2713, 0.5789], ["H", "4a", 0.4635, 0.1611, 0.1594], ["H", "4a", 0.4578, 0.0265, 0.5512], ["C", "4a", 0.0286, 0.2827, 0.9278], ["C", "4a", 0.0369, 0.365, 0.2912], ["C", "4a", 0.1261, 0.3884, 0.0994], ["C", "4a", 0.1849, 0.3261, 0.9806], ["C", "4a", 0.2134, 0.0737, 0.2968], ["C", "4a", 0.2552, 0.1374, 0.6089], ["C", "4a", 0.2845, 0.429, 0.1544], ["C", "4a", 0.3436, 0.1147, 0.4139], ["C", "4a", 0.3813, 0.1783, 0.7367], ["C", "4a", 0.4028, 0.1767, 0.2985], ["C", "4a", 0.4393, 0.24, 0.6194], ["C", "4a", 0.4998, 0.071, 0.4696], ["O", "4a", 0.1379, 0.0998, 0.1464], ["O", "4a", 0.1834, 0.0145, 0.3551], ["O", "4a", 0.3121, 0.482, 0.0552], ["O", "4a", 0.3803, 0.4065, 0.2929]], "relaxed_in": "r²SCAN+rVV10", "starting_structure": "a measured one from the Crystallography Open Database"}, "values": {"gap_slope_with_pressure_meV_per_GPa": -7.4, "gap_slope_with_log_volume_eV": 0.13, "least_direct_gap_slope_with_log_volume_eV": 0.0, "hydrostatic_bulk_modulus_GPa": 17.4}, "ground_state": {"method": "r²SCAN+rVV10", "program": "dft", "energy_above_hull_meV_per_atom": 95, "band_gap_eV": 5.13, "magnetic_order": "none"}, "notes_on_the_results": {"notes": ["With 2% less and more volume (steps of 0.02 in ln V), and the shape and atoms relaxed, the pressure changes by +0.39 and −0.31 GPa, which is a bulk modulus of 17.4 GPa. Each 1% of volume changes a by 0.05%, b by 0.58% and c by 0.37%, and the angles too.", "The r²SCAN+rVV10 gap changes by −1 meV when squeezed and by +4 meV when stretched, so dE/d ln V is 0.13 eV and dE/dP is −7.4 meV per GPa. The two sides differ, so that slope is rough.", "The least direct gap changes by +1 meV when squeezed and by +1 meV when stretched, so its dE/d ln V is 0.00 eV and its dE/dP is 0.0 meV per GPa. The two sides differ, so that slope is rough.", "A slope of under 1 eV in the volume is within the method's error, so even its sign is unsure."]}, "run_times": {"this_property": ["r²SCAN+rVV10 relaxation in a fixed cell, 9 runs (62 atoms, 72 k-points): from 31 s (1 step) to 1.7 min (8 steps) on 16 vCPUs (AMD EPYC), summing to 11 min.", "r²SCAN+rVV10 single point with band energies, 3 runs (62 atoms, 24 k-points): from 23 s (bands at 31 k-points) to 26 s (bands at 39 k-points) on 16 vCPUs (AMD EPYC), summing to 73 s.", "Together these used 3.3 vCPU-hours."]}}